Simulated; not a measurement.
{"series": "Core levels after adsorption of the hydrides of C, N, O and F on bare RuAl(110)", "what_changes": "the element", "about": "These values are gathered from the members' own records, and the series may have further members that aren't given here. A pair of members is compared in the methods that have both. The methods disagree on it if two put it in opposite orders, each by more than any stated margin, and it's otherwise too close to tell if one is within that margin. Signs are counted likewise. A percentage is null where the mean size is within the margin. Agreement between methods doesn't show that they're right.", "quantities": [{"quantity": "shift of the named atom's line from the free molecule's, in eV", "methods_and_checks": ["Plane-wave PAW DFT in VASP 6.6.1, as the difference of total energies with and without a core hole, corrected on a surface for the hole's periodic images. Each functional takes the same structure, which r²SCAN+rVV10 in our DFT code relaxed, mostly from a learned potential's proposal. Each element's binding energies are tied to one measured line, so the functionals' agreement on their size shows little, and it's their changes between members that test them. The runs have a frozen core, and on our test molecules r²SCAN's 2p shifts of Al, Si, P and S were on average 6 to 7% larger than all-electron PySCF's, by up to 0.6 eV, and some metals' were off by as large a share or more. A small shift whose initial- and final-state parts nearly cancel can be off by a larger one. A member with unlike atoms of an element gives the sort that its note names. Unless the quantity names an element, that atom can be of another element from one member to the next, as the one that binds comes first. Outside metals each face has its own zero, its vacuum level, so a change of binding energy between faces includes that of their potentials, and spectra wouldn't show it as it stands. Members can differ in their site and coverage, and their own records have the known errors."], "members": [{"member": "NH3", "note": "1s of N in NH3, bonded to 3 H, and to Ru of the surface; counted from free NH3's N bonded to 3 H; its sort is unchecked against measurements", "r²SCAN": -0.53, "RPBE": -0.74, "PBEsol": -0.52}, {"member": "H2O", "note": "1s of O in H2O, bonded to 2 H, and to Ru of the surface; counted from free H2O's O bonded to 2 H; its sort is unchecked against measurements", "r²SCAN": -1.58, "RPBE": -1.86, "PBEsol": -1.64}], "agreement": {"margin": 0.1, "all methods": {"on_each_member's_sign": {"agree": 2, "disagree": 0}, "on_each_pair's_order": {"agree": 1, "disagree": 0}}, "RPBE against r²SCAN": {"on_each_member's_sign": {"agree": 2, "disagree": 0}, "on_each_pair's_order": {"agree": 1, "disagree": 0}, "mean_difference": -0.245, "mean_absolute_difference_as_percent_of_the_mean_size": 23.2, "mean_absolute_difference_in_changes_between_members_as_percent_of_their_mean_size": 6.7}, "PBEsol against r²SCAN": {"on_each_member's_sign": {"agree": 2, "disagree": 0}, "on_each_pair's_order": {"agree": 1, "disagree": 0}, "mean_difference": -0.025, "mean_absolute_difference_as_percent_of_the_mean_size": 3.3, "mean_absolute_difference_in_changes_between_members_as_percent_of_their_mean_size": 6.7}}}, {"quantity": "shift from the substrate's own line, of a surface atom that the species has changed, in eV", "methods_and_checks": ["Plane-wave PAW DFT in VASP 6.6.1, as the difference of total energies with and without a core hole, corrected on a surface for the hole's periodic images. Each functional takes the same structure, which r²SCAN+rVV10 in our DFT code relaxed, mostly from a learned potential's proposal. Each element's binding energies are tied to one measured line, so the functionals' agreement on their size shows little, and it's their changes between members that test them. The runs have a frozen core, and on our test molecules r²SCAN's 2p shifts of Al, Si, P and S were on average 6 to 7% larger than all-electron PySCF's, by up to 0.6 eV, and some metals' were off by as large a share or more. A small shift whose initial- and final-state parts nearly cancel can be off by a larger one. A member with unlike atoms of an element gives the sort that its note names. Unless the quantity names an element, that atom can be of another element from one member to the next, as the one that binds comes first. Outside metals each face has its own zero, its vacuum level, so a change of binding energy between faces includes that of their potentials, and spectra wouldn't show it as it stands. Members can differ in their site and coverage, and their own records have the known errors."], "members": [{"member": "NH3", "note": "3d5/2 of surface Ru bonded to 6 Al and 4 Ru, and to N of the species; its sort is unchecked against measurements", "r²SCAN": 0.22, "RPBE": 0.2, "PBEsol": 0.21}, {"member": "H2O", "note": "3d5/2 of surface Ru bonded to 6 Al and 4 Ru, and to O of the species; its sort is unchecked against measurements", "r²SCAN": 0.11, "RPBE": 0.09, "PBEsol": 0.11}], "agreement": {"margin": 0.1, "all methods": {"on_each_member's_sign": {"agree": 1, "disagree": 0, "too_close_to_tell": 1}, "on_each_pair's_order": {"agree": 0, "disagree": 0, "too_close_to_tell": 1}}, "RPBE against r²SCAN": {"on_each_member's_sign": {"agree": 1, "disagree": 0, "too_close_to_tell": 1}, "on_each_pair's_order": {"agree": 1, "disagree": 0}, "mean_difference": -0.02, "mean_absolute_difference_as_percent_of_the_mean_size": 12.1, "mean_absolute_difference_in_changes_between_members_as_percent_of_their_mean_size": 0.0}, "PBEsol against r²SCAN": {"on_each_member's_sign": {"agree": 2, "disagree": 0}, "on_each_pair's_order": {"agree": 0, "disagree": 0, "too_close_to_tell": 1}, "mean_difference": -0.005, "mean_absolute_difference_as_percent_of_the_mean_size": 3.0, "mean_absolute_difference_in_changes_between_members_as_percent_of_their_mean_size": 9.1}}}]}